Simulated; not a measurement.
{"formula": "Sr2YCu2CoO7", "space_group": "Ima2", "property": "relaxed structure and formation energy", "method": {"name": "r²SCAN+U (U = 2.3 eV on Co)", "program": "dft", "known_error": "On oxides and halides with a U in our tests, it missed measured formation enthalpies by 0.03 eV per atom and volumes by 1% on average."}, "notes": ["A learned potential took the relaxation's first steps, and DFT finished it. No distortion of lower symmetry was looked for, except any that an order of spins or orbitals brings, so the crystal may be unstable against one.", "The hull is built from a list of measured and predicted phases of these elements, in the same method. Most of those were relaxed by a learned potential and then loosely by DFT, which in a few left the potential's cell as it was.", "The energies of the metals with a U, and of O₂, F₂ and Cl₂, each have a shift that is fitted to measured formation enthalpies.", "A label such as O1 counts that element's sites, in the structure's order.", "r²SCAN binds monovalent Cu in oxides too weakly against divalent Cu and the metal, by about 0.1 eV for each Cu atom in our test against measurement. So it makes Cu₂O unstable against CuO and Cu, though the real one is stable.", "r²SCAN+U can choose the wrong magnetic order, or give one to a crystal that really has none."], "caution": "Some of these results are doubtful; see the notes after them.", "values": {"formation_energy_eV_per_atom": -2.242, "energy_above_hull_meV_per_atom": 9, "band_gap_eV": 0.5, "gap_is_direct": false, "least_direct_gap_eV": 0.86, "density_g_per_cm3": 5.59, "volume_Å3_per_atom": 12.86, "magnetic_order": "antiferromagnetic", "kind_of_order_is_decided_in_this_method": true, "net_moment_μB_per_formula_unit": 0.0, "dimensions_of_bonding": 3, "is_polar": true, "nearest_neighbours_Å": {"Co–O": 1.82, "Cu–O": 1.92, "Y–O": 2.37, "Sr–O": 2.42}, "neighbours": {"Sr": "9 O at 2.42 to 3.00 Å", "Y": "8 O at 2.37 to 2.43 Å [YO₈ cube]", "Cu": "5 O (3 at 1.92, 1 at 1.93 and 1 at 2.36 Å) [CuO₅ square pyramid]", "Co": "4 O (2 at 1.82 and 2 at 1.93 Å) [CoO₄, with angles of 101, 105 and 142°]", "O1": "2 Co at 1.93 Å (122° apart) and 2 Sr at 2.42 Å", "O2 and O3": "2 Cu at 1.92 to 1.93 Å (167 to 171° apart), 2 Y at 2.37 to 2.43 Å and 2 Sr at 2.76 to 2.79 Å", "O4": "1 Co at 1.82 Å, 1 Cu at 2.36 Å and 4 Sr at 2.54 to 3.00 Å"}, "shortest_distances_of_other_pairs_Å": {"Y–Cu": 3.15, "Sr–Cu": 3.23, "Cu–Cu": 3.27, "Sr–Co": 3.33, "Co–Co": 3.39, "Sr–Y": 3.46, "Sr–Sr": 3.75, "Y–Y": 3.83}, "lowest_mixture_of_other_formulas": [{"formula": "SrCuO2", "space_group": "Cmcm", "share_of_atoms": 0.527, "formation_energy_eV_per_atom": -2.015, "structure_is_from": "the Materials Project"}, {"formula": "Y2O3", "space_group": "Ia-3", "share_of_atoms": 0.165, "formation_energy_eV_per_atom": -3.96, "structure_is_from": "the Materials Project"}, {"formula": "SrCo2O4", "space_group": "Pmmn", "share_of_atoms": 0.154, "formation_energy_eV_per_atom": -1.83, "structure_is_by_analogy": true}, {"formula": "Co3O4", "space_group": "Fd-3m", "share_of_atoms": 0.077, "formation_energy_eV_per_atom": -1.309, "structure_is_from": "the Materials Project"}, {"formula": "YCu2O4", "space_group": "C2/c", "share_of_atoms": 0.077, "formation_energy_eV_per_atom": -1.995, "structure_is_from": "the Materials Project"}], "energy_above_that_mixture_meV_per_atom": 9}, "measured": ["Measured: volume 12.93 Å³/atom (diffraction)."], "structure": {"cell": {"a": 22.833, "b": 5.439, "c": 5.383}, "sites": [["Sr", "8c", 0.1513, 0.0095, 0], ["Y", "4a", 0, 0, 0.0012], ["Cu", "8c", 0.0715, 0.5001, 0.0016], ["Co", "4b", 0.25, 0.5611, 0.9619], ["O", "4b", 0.25, 0.6142, 0.6071], ["O", "8c", 0.062, 0.2478, 0.2495], ["O", "8c", 0.0646, 0.7488, 0.2529], ["O", "8c", 0.1745, 0.0332, 0.5157]], "relaxed_in": "r²SCAN+U (U = 2.3 eV on Co)", "before_relaxation": {"source": "a calculated one from the Materials Project", "space_group": "Ima2", "cell": {"a": 23.155, "b": 5.489, "c": 5.427}, "sites": [["Sr", "8c", 0.1524, 0.0119, 0], ["Y", "4a", 0, 0, 0], ["Cu", "8c", 0.072, 0.5011, 0.002], ["Co", "4b", 0.25, 0.5645, 0.9669], ["O", "4b", 0.25, 0.6124, 0.6077], ["O", "8c", 0.062, 0.2446, 0.2468], ["O", "8c", 0.0646, 0.7455, 0.2545], ["O", "8c", 0.1761, 0.0352, 0.5217]]}}, "notes_on_the_results": {"notes": ["One compound that might be among its lowest competing phases, Cu₃Co₂₁O₃₂ (from the Materials Project, space group R3m, with 56 atoms in its primitive cell), went uncalculated, so the energy above the hull may be too low.", "The formation energy is relative to fcc Sr (ferromagnetic in r²SCAN+U, unlike the real metal; the moments lower it by about 8 meV per atom), hcp Y (ferromagnetic in r²SCAN+U, unlike the real metal; the moments lower it by about 40 meV per atom), fcc Cu, Co's fitted energy and O₂'s fitted energy.", "Another structure of this formula, one from the Materials Project in space group Fmmm, lies 5 meV per atom above the crystal, which counts as a tie, and has nearly the same volume.", "The relaxed crystal is itself among the listed phases, one from the Materials Project, and the Materials Project or the COD lists a sample in its space group.", "Occupations of the d shells' natural orbitals, out of 1 for each spin, with U = 2.3 eV on Co: Co, majority 1.00 × 2, 0.99 × 2, 0.98 and minority 1.00, 0.38, 0.27, 0.21, 0.19.", "The electrons with a U may settle in several states, and this is the lowest that a search found in this cell.", "The band gap is indirect, from a point near k = (0.03, 0.52, 0.01) to the zone-boundary point k = (0, 0.5, 0.5). The least direct gap lies at the zone-boundary point k = (0, 0.5, 0.5). Here k is in the reciprocal axes of the conventional cell.", "The crystal has moments on Cu, which has no U, and in our tests on such compounds the gap in r²SCAN+U was typically a third of HSE06's."]}, "run_times": {"relaxation_and_ground_state": ["The learned potential PET-OMat, first guess at the structure, which DFT may not use (26 atoms): 8 s on 4 vCPUs (Intel Xeon).", "r²SCAN+U single point, 6 runs (26 atoms): from 54 s (72 k-points, light settings) to 4.2 min (24 k-points, spin-polarised, light settings) on 4 vCPUs, summing to 10 min.", "r²SCAN+U single point, 23 runs (spin-polarised): from 32 s (26 atoms, 72 k-points, light settings) to 13 min (52 atoms, 36 k-points, light settings) on 16 vCPUs, summing to 47 min.", "r²SCAN+U search for the lowest filling of the orbitals, 2 runs (26 atoms, 9 k-points, spin-polarised, light settings): 32 s to 2.2 min each on 4 vCPUs (AMD EPYC).", "r²SCAN+U relaxation, 3 runs (26 atoms, spin-polarised): from 6.8 min (64 k-points, 7 steps) to 8.9 min (147 k-points, 7 steps) on 16 vCPUs (AMD EPYC), summing to 23 min.", "r²SCAN+U single point with band energies, 4 runs (26 atoms, 147 k-points, spin-polarised): from 85 s (bands at 15 k-points) to 2.4 min (bands at 65 k-points) on 16 vCPUs (AMD EPYC), summing to 8.3 min.", "Together these used 22 vCPU-hours."]}}